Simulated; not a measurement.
{"formula": "V2(HPO4)3(PO4)", "space_group": "P1", "property": "relaxed structure and formation energy", "method": {"name": "r²SCAN+U (U = 1 eV on V)", "program": "dft", "known_error": "On oxides and halides with a U in our tests, it missed measured formation enthalpies by 0.03 eV per atom and volumes by 1% on average. Its competing phases and elements may have used any of our builds. Put on one zero, their energies agreed within 0.13 meV per atom in nine of ten, but about one magnetic run in fifty ended in another state."}, "notes": ["A learned potential took the relaxation's first steps, and DFT finished it. No distortion of lower symmetry was looked for, except any that an order of spins or orbitals brings, so the crystal may be unstable against one.", "The hull is built from a list of measured and predicted phases of these elements, in the same method. Most of those were relaxed by a learned potential and then loosely by DFT, which in a few left the potential's cell as it was.", "The energies of the metals with a U, and of O₂, F₂ and Cl₂, each have a shift that is fitted to measured formation enthalpies.", "A label such as V1 counts that element's sites, in the structure's order.", "The formation energy is relative to V's fitted energy, H₂ molecules, black P (measured enthalpies usually start from red P or else from white P, which lies higher) and O₂'s fitted energy.", "In our tests on six oxides and oxyhalides of Ti or V with one d electron, the gap in r²SCAN with a U was 0.1 to 0.7 eV too narrow in three, but about 0.8 too wide in the three whose measured gaps are only 0.1 to 0.2 eV.", "r²SCAN+U can choose the wrong magnetic order, or give one to a crystal that really has none.", "A U can give moments to a compound with one d electron that really has none, as it does the metal SrVO₃, and VO₂, whose ions really pair."], "caution": "Some of these results are doubtful; see the notes after them.", "structure": {"cell": {"a": 4.857, "b": 7.073, "c": 7.942, "alpha": 89.91, "beta": 90.37, "gamma": 104.14}, "sites": [["V", "1a", 0, 0, 0], ["V", "1a", 0.4976, 0.5041, 0.4959], ["H", "1a", 0.3366, 0.0726, 0.5961], ["H", "1a", 0.6533, 0.9361, 0.3956], ["H", "1a", 0.9566, 0.489, 0.9826], ["P", "1a", 0.1137, 0.7654, 0.655], ["P", "1a", 0.3813, 0.7297, 0.147], ["P", "1a", 0.6137, 0.2667, 0.8436], ["P", "1a", 0.8818, 0.2425, 0.3375], ["O", "1a", 0.0537, 0.8306, 0.8322], ["O", "1a", 0.1567, 0.3489, 0.4272], ["O", "1a", 0.1894, 0.8796, 0.1518], ["O", "1a", 0.2307, 0.5455, 0.0649], ["O", "1a", 0.2303, 0.9477, 0.5464], ["O", "1a", 0.3118, 0.6304, 0.665], ["O", "1a", 0.3453, 0.1694, 0.9437], ["O", "1a", 0.473, 0.7096, 0.3311], ["O", "1a", 0.5205, 0.2968, 0.6627], ["O", "1a", 0.6565, 0.8371, 0.0527], ["O", "1a", 0.6849, 0.3784, 0.3267], ["O", "1a", 0.7615, 0.0602, 0.4456], ["O", "1a", 0.7602, 0.4615, 0.9227], ["O", "1a", 0.8128, 0.1272, 0.8393], ["O", "1a", 0.8385, 0.6574, 0.5666], ["O", "1a", 0.9438, 0.1766, 0.1609]], "relaxed_in": "r²SCAN+U (U = 1 eV on V)", "before_relaxation": {"source": "a calculated one from the Alexandria database", "space_group": "P1", "cell": {"a": 4.917, "b": 7.158, "c": 8.089, "alpha": 90.26, "beta": 90.86, "gamma": 104.26}, "sites": [["V", "1a", 0, 0, 0], ["V", "1a", 0.4983, 0.5035, 0.4965], ["H", "1a", 0.3405, 0.0738, 0.5988], ["H", "1a", 0.6532, 0.9327, 0.3941], ["H", "1a", 0.9644, 0.4904, 0.9854], ["P", "1a", 0.1163, 0.7666, 0.656], ["P", "1a", 0.3851, 0.7305, 0.1474], ["P", "1a", 0.61, 0.2665, 0.8449], ["P", "1a", 0.8804, 0.2397, 0.338], ["O", "1a", 0.0573, 0.8301, 0.8319], ["O", "1a", 0.1556, 0.3464, 0.427], ["O", "1a", 0.2068, 0.8869, 0.1501], ["O", "1a", 0.2269, 0.5477, 0.066], ["O", "1a", 0.2313, 0.948, 0.5497], ["O", "1a", 0.3136, 0.632, 0.664], ["O", "1a", 0.3374, 0.1774, 0.9407], ["O", "1a", 0.4749, 0.7101, 0.3309], ["O", "1a", 0.521, 0.2952, 0.6639], ["O", "1a", 0.6644, 0.8283, 0.0563], ["O", "1a", 0.6843, 0.3752, 0.3293], ["O", "1a", 0.762, 0.0584, 0.4436], ["O", "1a", 0.7646, 0.4587, 0.9234], ["O", "1a", 0.7961, 0.1192, 0.8429], ["O", "1a", 0.8409, 0.6587, 0.568], ["O", "1a", 0.9412, 0.176, 0.1625]]}}, "values": {"formation_energy_eV_per_atom": -2.149, "energy_above_hull_meV_per_atom": 46, "band_gap_eV": 0.92, "gap_is_direct": false, "least_direct_gap_eV": 1.02, "density_g_per_cm3": 3.04, "volume_Å3_per_atom": 10.58, "magnetic_order": "ferromagnetic", "kind_of_order_is_decided_in_this_method": false, "net_moment_μB_per_formula_unit": 1.0, "dimensions_of_bonding": 3, "is_polar": true, "nearest_neighbours_Å": {"H–O": 0.99, "P–O": 1.48, "V–O": 1.83}, "neighbours": {"V1": "6 O at 1.83 to 1.91 Å [VO₆ octahedron]", "V2": "6 O at 1.83 to 2.00 Å [VO₆ octahedron]", "H1 and H2": "1 O at 0.99 Å, facing 1 O at 1.70 Å (O–H···O 173 to 175°)", "H3": "1 O at 1.04 Å, facing 1 O at 1.45 Å (O–H···O 175°)", "P1, P2, P3 and P4": "4 O at 1.48 to 1.57 Å", "O1, O2, O3, O6, O7, O8, O9, O10, O11, O14, O15 and O16": "1 P at 1.51 to 1.57 Å and 1 V at 1.83 to 2.00 Å (P–O–V 133 to 170°)", "O4": "1 H at 1.45 Å (bonded to another atom) and 1 P at 1.48 Å", "O5, O12 and O13": "1 H at 0.99 to 1.04 Å and 1 P at 1.52 to 1.54 Å"}, "lowest_mixture_of_other_formulas": [{"formula": "VP2O7", "space_group": "P-1", "share_of_atoms": 0.4, "formation_energy_eV_per_atom": -2.462, "structure_is_from": "Alexandria"}, {"formula": "H3PO4", "space_group": "P2_1/c", "share_of_atoms": 0.32, "formation_energy_eV_per_atom": -1.684, "structure_is_from": "the Materials Project"}, {"formula": "VO(PO4)", "space_group": "P4/n", "share_of_atoms": 0.28, "formation_energy_eV_per_atom": -2.397, "structure_is_from": "the Materials Project"}], "energy_above_that_mixture_meV_per_atom": 46}, "notes_on_the_results": {"notes": ["The lowest orders that were compared lie within 1 meV per magnetic atom of each other, so in this method the crystal would order only below about 10 K, if at all, unless other pairs of spins couple more strongly.", "Through its 6 O, each V shares corners with 6 P. Through its 4 O, each P shares corners with 3 V.", "No other structure of this formula was found to lie lower.", "The magnetic order is undecided, since the lowest states are too close to rank with confidence.", "The gap depends on the order: in r²SCAN+U and on the same k-points, another state, with opposed spins and no net moment, has a gap that is 0.07 eV wider.", "Occupations of the d shells' natural orbitals, out of 1 for each spin, with U = 1 eV on V: V1, 0.36, 0.33, 0.30, 0.28, 0.25 in both spins; V2, majority 0.98, 0.31, 0.27, 0.24, 0.23 and minority 0.28, 0.26, 0.19, 0.18, 0.10.", "The electrons with a U may settle in several states, and this is the lowest that a search found in this cell.", "The band gap is indirect, from the zone-boundary point k = (0.5, 0, 0) to the zone-boundary point k = (0.5, −0.5, 0). Both edges of the gap belong to the majority spin. The least direct gap within one spin lies at the zone-boundary point k = (0.5, −0.5, 0). Here k is in the reciprocal axes of the conventional cell."]}, "run_times": {"relaxation_and_ground_state": ["The learned potential PET-OMat, first guess at the structure, which DFT may not use (25 atoms): 18 s on 4 vCPUs (AMD EPYC).", "r²SCAN+U single point, 20 runs: from 9 s (25 atoms, 48 k-points, light settings) to 92 s (50 atoms, 80 k-points, spin-polarised) on 16 vCPUs (Intel Xeon), summing to 13 min.", "r²SCAN+U search for the lowest filling of the orbitals, 2 runs (25 atoms, 12 k-points, spin-polarised, light settings): 42 to 79 s each on 4 vCPUs (Intel Xeon).", "r²SCAN+U relaxation, 2 runs (25 atoms, spin-polarised): 42 s (72 k-points, 2 steps) and 54 s (40 k-points, 9 steps) on 16 vCPUs (Intel Xeon).", "r²SCAN+U single point with band energies, 3 runs (25 atoms, 160 k-points, spin-polarised): from 84 s (bands at 15 k-points) to 3.2 min (bands at 253 k-points) on 16 vCPUs (Intel Xeon), summing to 6.2 min.", "Together these used 5.8 vCPU-hours."]}}